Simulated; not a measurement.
{"formula": "BaGaAlSe4", "space_group": "P4/nbm", "property": "phonon spectrum", "method": {"name": "harmonic phonons by finite displacements in r²SCAN+rVV10", "program": "The DFT code for the forces and phonopy 4.13 for the interpolation, with our own scripts for the force constants and sums", "known_error": "In our tests of r²SCAN on insulators without moments, the highest optical frequency at Γ, without any longitudinal shift, was typically 1.3% from the measured one (91 crystals) and the entropy at 298 K 1.2% (62), with nine in ten within about 6 and 4%, but one soft polar mode was 30% too low."}, "notes": ["The force constants are from frozen waves at 6 distinct wavevectors, on a superlattice that is at least 12 Å across.", "The LO–TO splitting is from Born charges and ε∞ found by perturbation theory with r²SCAN.", "The optical frequencies at Γ are without the shift of the longitudinal modes.", "The sums over the modes are given whether or not the crystal survives to each temperature, and leave out anharmonicity and thermal expansion.", "An instability between the calculated wavevectors could be missed, as could a weak one to a uniform strain.", "The Debye temperature is that of a Debye spectrum with the same mean frequency, and can lie far from the usual one, which rests on the sound waves.", "The dispersion's lines are in the reciprocal axes of the conventional cell, and run from Γ up to the wave that doubles the primitive cell. A point with * is interpolated, which is least sure for the lowest branches, and can make a real mode imaginary. At ζ = 0 the longitudinal modes have their shift for that direction.", "The remaining notes are on the crystal's structure and ground state.", "The gap in r²SCAN+rVV10 is typically 20 to 30% too narrow, by our tests."], "structure": {"origin_choice": 2, "cell": {"a": 8.032, "c": 6.203}, "sites": [["Ba", "2a", 0.25, 0.25, 0], ["Ga", "2d", 0.75, 0.25, 0.5], ["Al", "2c", 0.75, 0.25, 0], ["Se", "8m", 0.0876, 0.9124, 0.2482]], "relaxed_in": "r²SCAN+rVV10", "starting_structure": "a calculated one, made by putting other elements into a structure from the Materials Project or the Crystallography Open Database and relaxing it with the learned potential PET-OMat"}, "values": {"has_imaginary_modes": false, "highest_frequency_cm-1": 411, "optical_frequencies_at_gamma_cm-1": [33, 52, 52, 67, 72, 81, 88, 88, 98, 98, 100, 102, 102, 109, 109, 110, 120, 121, 121, 132, 132, 159, 162, 177, 185, 207, 209, 216, 216, 225, 225, 241, 248, 347, 347, 364, 364, 388, 397], "highest_longitudinal_frequency_at_gamma_cm-1": 411, "frequencies_at_zone_boundary_cm-1": {"X": [32, 32, 38, 38, 61, 61, 61, 61, 79, 79, 86, 86, 103, 103, 104, 104, 105, 105, 118, 118, 125, 125, 134, 134, 160, 160, 181, 181, 209, 209, 220, 220, 224, 224, 245, 245, 355, 355, 364, 364, 392, 392], "A": [35, 35, 58, 58, 72, 72, 78, 78, 80, 80, 85, 85, 88, 88, 102, 102, 109, 109, 121, 121, 122, 122, 132, 132, 136, 136, 196, 196, 204, 204, 219, 219, 228, 228, 267, 267, 356, 356, 357, 357, 396, 396], "Z": [40, 40, 49, 60, 60, 70, 72, 72, 74, 74, 97, 100, 101, 101, 102, 103, 103, 108, 110, 111, 116, 120, 132, 132, 141, 141, 195, 196, 204, 205, 219, 219, 225, 225, 261, 285, 353, 353, 357, 357, 388, 409], "R": [45, 45, 56, 56, 62, 62, 77, 77, 81, 81, 82, 82, 95, 95, 108, 108, 110, 110, 112, 112, 120, 120, 136, 136, 136, 136, 196, 196, 203, 203, 223, 223, 223, 223, 269, 269, 355, 355, 357, 357, 396, 396], "M": [48, 48, 53, 53, 54, 54, 58, 58, 67, 67, 94, 94, 99, 99, 104, 104, 109, 109, 123, 123, 125, 125, 127, 127, 160, 160, 182, 182, 209, 209, 215, 215, 228, 228, 245, 245, 348, 348, 364, 364, 393, 393]}, "dispersion_cm-1": {"(ζ, 0, 0)": {"ζ = 0": [0, 0, 0, 33, 52, 52, 67, 72, 81, 88, 91, 98, 98, 100, 102, 105, 109, 109, 110, 120, 121, 121, 132, 144, 159, 162, 177, 185, 207, 209, 216, 224, 225, 225, 241, 248, 347, 364, 364, 364, 388, 397], "ζ = 1/4*": [18, 20, 34, 37, 46, 57, 62, 68, 83, 87, 88, 90, 100, 101, 102, 103, 107, 108, 115, 119, 122, 126, 130, 141, 160, 161, 178, 184, 208, 209, 217, 224, 224, 225, 243, 247, 349, 361, 364, 364, 389, 396], "ζ = 1/2": [32, 32, 38, 38, 61, 61, 61, 61, 79, 79, 86, 86, 103, 103, 104, 104, 105, 105, 118, 118, 125, 125, 134, 134, 160, 160, 181, 181, 209, 209, 220, 220, 224, 224, 245, 245, 355, 355, 364, 364, 392, 392]}, "(ζ, ζ, 0)": {"ζ = 0": [0, 0, 0, 33, 52, 52, 67, 72, 81, 88, 91, 98, 98, 100, 102, 105, 109, 109, 110, 120, 121, 121, 132, 144, 159, 162, 177, 185, 207, 209, 216, 224, 225, 225, 241, 248, 347, 364, 364, 364, 388, 397], "ζ = 1/4*": [26, 28, 41, 46, 51, 54, 60, 66, 78, 80, 94, 95, 97, 98, 100, 106, 107, 108, 117, 121, 124, 126, 131, 135, 160, 161, 179, 183, 208, 209, 216, 221, 226, 226, 243, 247, 348, 357, 364, 364, 390, 395], "ζ = 1/2": [48, 48, 53, 53, 54, 54, 58, 58, 67, 67, 94, 94, 99, 99, 104, 104, 109, 109, 123, 123, 125, 125, 127, 127, 160, 160, 182, 182, 209, 209, 215, 215, 228, 228, 245, 245, 348, 348, 364, 364, 393, 393]}, "(0, 0, ζ)": {"ζ = 0": [0, 0, 0, 33, 52, 52, 67, 77, 81, 88, 88, 98, 98, 100, 102, 102, 109, 109, 110, 120, 121, 121, 132, 132, 159, 162, 177, 185, 207, 209, 216, 216, 225, 225, 248, 284, 347, 347, 364, 364, 388, 411], "ζ = 1/4*": [26, 26, 42, 53, 55, 55, 76, 76, 78, 84, 87, 93, 93, 101, 101, 103, 104, 104, 107, 117, 128, 128, 137, 137, 137, 149, 189, 190, 206, 207, 218, 218, 224, 224, 255, 285, 350, 350, 361, 361, 388, 410], "ζ = 1/2": [40, 40, 49, 60, 60, 70, 72, 72, 74, 74, 97, 100, 101, 101, 102, 103, 103, 108, 110, 111, 116, 120, 132, 132, 141, 141, 195, 196, 204, 205, 219, 219, 225, 225, 261, 285, 353, 353, 357, 357, 388, 409]}}, "density_of_states": {"bin_width_cm-1": 25, "percent_of_modes": [1, 7, 11, 16, 14, 11, 2, 5, 12, 3, 3, 0, 0, 1, 9, 4, 1]}, "mean_frequency_cm-1": 163, "mean_frequency_by_element_cm-1": {"Ba": 80, "Ga": 177, "Al": 319, "Se": 141}, "debye_temperature_of_the_mean_frequency_K": 312, "widest_gap_cm-1": 62, "branch_groups": [{"branches": 26, "range_cm-1": [0, 162], "kinetic_energy_percent": {"Se": 64, "Ba": 23}}, {"branches": 2, "range_cm-1": [177, 196], "kinetic_energy_percent": {"Se": 95}}, {"branches": 6, "range_cm-1": [203, 228], "kinetic_energy_percent": {"Se": 64, "Ga": 32}}, {"branches": 2, "range_cm-1": [241, 285], "kinetic_energy_percent": {"Ga": 61, "Se": 36}}, {"branches": 4, "range_cm-1": [347, 365], "kinetic_energy_percent": {"Al": 77, "Se": 19}}, {"branches": 2, "range_cm-1": [388, 411], "kinetic_energy_percent": {"Al": 84, "Se": 13}}], "zero_point_energy_meV_per_atom": 30.3, "vibrational_free_energy_meV_per_atom": {"50 K": 29, "100 K": 24, "200 K": 2, "298 K": -32, "600 K": -176, "1000 K": -427}, "vibrational_entropy_J_per_K_mol_atoms": {"50 K": 5.6, "100 K": 14.5, "200 K": 27.9, "298 K": 36.9, "600 K": 53.7, "1000 K": 66.3}, "isochoric_heat_capacity_J_per_K_mol_atoms": {"50 K": 9.3, "100 K": 16.4, "200 K": 21.7, "298 K": 23.3, "600 K": 24.5, "1000 K": 24.8}, "isochoric_specific_heat_at_298_K_J_per_g_K": 0.297, "mean_on_site_force_constant_N_per_m": {"Ba": 61, "Ga": 159, "Al": 180, "Se": 118}, "rms_displacement_along_one_axis_at_298_K_Å": {"Ba": 0.122, "Ga": 0.109, "Al": 0.106, "Se": 0.11}, "rms_displacement_along_one_axis_at_0_K_Å": {"Ba": 0.043, "Ga": 0.045, "Al": 0.052, "Se": 0.045}, "rms_displacement_by_axis_at_298_K_Å": {"Ba": {"c": 0.145, "perpendicular to c": 0.109}, "Ga": {"c": 0.085, "perpendicular to c": 0.119}, "Al": {"c": 0.092, "perpendicular to c": 0.113}, "Se": {"c": 0.102, "perpendicular to c": 0.114}}}, "ground_state": {"method": "r²SCAN+rVV10", "program": "dft", "energy_above_hull_meV_per_atom": 6, "magnetic_order": "none"}, "notes_on_the_results": {"notes": ["The zone's boundary is listed only where a wave doubles the cell. The softest mode there has 53% of its kinetic energy on Se, 30% on Ba and 12% on Ga."]}, "run_times": {"this_property": ["r²SCAN+rVV10 single point (14 atoms, 64 k-points): 21 s on 4 vCPUs (AMD EPYC).", "r²SCAN+rVV10 single point, 35 runs: from 8 s (14 atoms, 64 k-points) to 33 s (28 atoms, 32 k-points) on 16 vCPUs (AMD EPYC), summing to 14 min.", "r²SCAN DFPT permittivity and Born charges with their ground state (14 atoms, 48 k-points, further k-points of its own for the field's response): 17 s on 16 vCPUs (AMD EPYC).", "phonopy, phonon spectrum and thermal properties from given force constants (14 atoms): 2 s on 4 vCPUs (AMD EPYC).", "phonopy, phonon density of states from given force constants (14 atoms): 2 s on 4 vCPUs (AMD EPYC).", "phonopy, phonon dispersion from given force constants (14 atoms): 2 s on 4 vCPUs (AMD EPYC).", "Together these used 3.8 vCPU-hours."]}}